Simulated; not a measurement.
{"formula": "Ag5SiS4", "space_group": "Pmmn", "property": "electric field gradients and quadrupole couplings", "method": {"name": "r²SCAN", "program": "dft", "known_error": "In our tests on 74 crystals, 83 quadrupole couplings of various elements lay typically 10% from the measured ones, and within 25% four times in five, though small ones can be far off."}, "notes": ["The gradients are for atoms at rest. Vzz is the tensor's principal value of largest size. A coupling is the size of eQVzz/h, for the isotope's tabulated quadrupole moment Q (Stone, IAEA, INDC(NDS)-0833, 2021). A site's number counts its element's sites in the structure's order."], "caution": "Some of these results are doubtful; see the notes after them.", "values": {"sites": {"Ag1": {"Vzz_1e21_V_per_m2": 11.1, "asymmetry": 0.08}, "Ag2": {"Vzz_1e21_V_per_m2": 8.06, "asymmetry": 0.6}, "Si": {"Vzz_1e21_V_per_m2": -0.71, "asymmetry": 0.75}, "S1": {"Vzz_1e21_V_per_m2": 8.59, "asymmetry": 0.16, "Vzz_axis": "at 17° to its shortest bond (to Si)", "isotope": "33S", "quadrupole_coupling_size_MHz": 14.4, "highest_NQR_line_MHz": 7.24}, "S2": {"Vzz_1e21_V_per_m2": 9.61, "asymmetry": 0.66, "Vzz_axis": "towards a neighbouring Si", "isotope": "33S", "quadrupole_coupling_size_MHz": 16.1, "highest_NQR_line_MHz": 8.62}}}, "structure": {"origin_choice": 2, "cell": {"a": 7.422, "b": 10.128, "c": 5.772}, "sites": [["Ag", "2a", 0.25, 0.25, 0.1423], ["Ag", "8g", 0.0571, 0.1069, 0.7926], ["Si", "2b", 0.25, 0.75, 0.7486], ["S", "4e", 0.25, 0.5799, 0.9717], ["S", "4f", 0.5032, 0.25, 0.4405]], "relaxed_in": "r²SCAN", "starting_structure": "a calculated one from the Alexandria database"}, "ground_state": {"method": "r²SCAN", "program": "dft", "energy_above_hull_meV_per_atom": 104, "magnetic_order": "none"}, "notes_on_the_results": {"notes": ["By Löwdin's projections, S1's p orbital along the axis of Vzz holds 1.40 electrons, and the two across it 1.71 each on average; S2's p orbital along the axis of Vzz holds 1.38 electrons, and the two across it 1.72 each on average. These counts move charge from anions to cations, so they compare only between sites with like neighbours, and to about 0.03 electron. In our tests such counts followed large changes of a gradient, but not always those of about 10%.", "At Ag1, Ag2 and Si, a coarser mesh of k-points may change the gradient by up to a quarter, or by 0.04 × 10²¹ V/m² where it is small."]}, "run_times": {"this_property": ["r²SCAN single point with electric field gradients, 2 runs (20 atoms): 27 s (224 k-points) and 45 s (450 k-points) on 16 vCPUs (Intel Xeon).", "r²SCAN single point (20 atoms, 224 k-points): 40 s on 16 vCPUs (Intel Xeon).", "Together these used 30 vCPU-minutes."]}}